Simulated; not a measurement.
{"formula": "Gd3Y13O24", "space_group": "C2", "property": "lattice thermal conductivity", "of": {"temperature_K": 600}, "method": {"name": "the phonons' Boltzmann equation with three-phonon, four-phonon and isotope scattering but none by spins, and wave-like tunnelling between branches, on forces from r²SCAN", "program": "The DFT code, phono3py 4.13 and FourPhonon 1.3, with our own scripts for the force constants", "known_error": "In our test of r²SCAN near 300 K on 44 crystals that are bonded in three dimensions, it lay typically 13% above single crystals' measured values and 50% above polycrystals', and one in ten was off by a factor of 2. None of those was a metal or a magnet, or held hydrogen."}, "notes": ["Gd and Y are ordered here on sites with like surroundings, over which a real sample may mix them at random. The conductivity is the ordered model's. Scattering by disorder is left out, so the disordered alloy's may be several times lower, above all where it mixes unlike masses.", "The conductivity is a mean over directions, for the perfect lattice as it is at 0 K, whether or not that survives to this temperature.", "The force constants were fitted to the forces in 142 randomly displaced supercells, with Born charges found by perturbation theory with PBEsol, on the crystal as relaxed in that.", "The forces are those of the ferrimagnetic state that was calculated, at 0 K. Heat that the spins carry is left out, and so is their scattering of phonons. That scattering would lower the lattice's part, above all where the spins are disordered. In our test at 300 K, MnF₂, MnO and MnTe, and NiO and Fe₂O₃ with a U, came out at 0.7 to 1.4 times their measured conductivities, but Cr₂O₃ at 3.4 times.", "The strongest bonds set the cubic forces' share, which says little of a loosely held atom.", "The carriers' medians are weighted by the heat that each mode carries, and that of the free path needn't be the product of the other two. These medians follow whichever modes still carry the heat, so more scattering can raise them.", "Branches are counted from the lowest at each wavevector.", "The phonons' mesh has 150 wavevectors, and a listed mode's share of the heat is that of all its equivalent wavevectors together. The modes nearest Γ also stand for the longer waves that the mesh misses, so their shares, and those of the lowest frequencies, depend on the mesh.", "Tunnelling between branches is in the conductivity, and is left out of the shares of the heat and of the medians.", "An element's sites are numbered in the order in which the structure lists them.", "The heat capacity and the diffusivity too are the vibrations' alone.", "Wavevectors q are in the reciprocal axes of the conventional cell.", "The remaining notes are on the crystal's structure and ground state.", "The gap in r²SCAN is typically 20 to 30% too narrow, by our tests.", "r²SCAN can choose the wrong magnetic order, or give one to a crystal that really has none."], "caution": "The crystal's structure or ground state is in some doubt; see the notes after the results.", "structure": {"cell": {"a": 15.044, "b": 10.648, "c": 10.641, "beta": 134.94}, "sites": [["Gd", "2a", 0, 0, 0], ["Gd", "4c", 0.2178, 0.5314, 0.968], ["Y", "2a", 0, 0.4981, 0], ["Y", "2b", 0, 0.064, 0.5], ["Y", "2b", 0, 0.5648, 0.5], ["Y", "4c", 0.0017, 0.2825, 0.253], ["Y", "4c", 0.0014, 0.7808, 0.251], ["Y", "4c", 0.2179, 0.0319, 0.4684], ["Y", "4c", 0.2495, 0.7822, 0.7164], ["Y", "4c", 0.2497, 0.281, 0.7818], ["O", "4c", 0.0979, 0.411, 0.7054], ["O", "4c", 0.0978, 0.6519, 0.99], ["O", "4c", 0.0983, 0.9116, 0.4887], ["O", "4c", 0.1, 0.1533, 0.2111], ["O", "4c", 0.1281, 0.1422, 0.7789], ["O", "4c", 0.1291, 0.9189, 0.9773], ["O", "4c", 0.1302, 0.423, 0.2818], ["O", "4c", 0.13, 0.6408, 0.4784], ["O", "4c", 0.1387, 0.3776, 0.0193], ["O", "4c", 0.1389, 0.6848, 0.7581], ["O", "4c", 0.1411, 0.1825, 0.5215], ["O", "4c", 0.1432, 0.8797, 0.2647]], "relaxed_in": "r²SCAN", "starting_structure": "a calculated one from the Materials Project"}, "values": {"conductivity_W_per_m_K": 5.0, "conductivity_by_axis_W_per_m_K": {"a": 5.0, "b": 4.9, "c": 5.0}, "principal_conductivities_W_per_m_K": [4.9, 5.0, 5.2], "isotopically_pure_conductivity_W_per_m_K": 5.0, "conductivity_in_100_nm_grains_W_per_m_K": 3.3, "conductivity_by_axis_within_one_100_nm_grain_W_per_m_K": {"a": 3.3, "b": 3.2, "c": 3.3}, "frequency_below_which_heat_is_carried_in_100_nm_grains_cm-1": {"50%": 65, "90%": 150}, "percent_of_heat_by_the_lowest_three_branches_in_100_nm_grains": 70, "lattice_thermal_diffusivity_mm2_per_s": 1.9, "isochoric_heat_capacity_MJ_per_m3_K": 2.6, "heat_carriers": {"median_free_path_nm": 61, "median_speed_km_per_s": 3.2, "median_lifetime_ps": 14, "percent_of_heat_capacity_that_carries_half_the_heat": 0.39}, "frequency_below_which_heat_is_carried_cm-1": {"50%": 57, "90%": 110}, "percent_of_heat_by_frequency_cm-1": {"0 to 40": 30, "40 to 60": 24, "60 to 80": 25, "80 to 100": 10, "100 to 120": 3, "120 to 140": 2, "140 to 160": 1, "160 to 180": 1, "over 180": 4}, "percent_of_heat_by_branch": {"1": 30, "2": 24, "3": 27, "4": 3, "5": 2, "6": 1, "7 to 120": 13}, "modes_that_carry_the_most_heat": [{"branch": 3, "at": "q = (0, 1/5, 0)", "equivalent_wavevectors": 2, "frequency_cm-1": 39, "speed_km_per_s": 6.2, "lifetime_ps": 37, "percent_of_heat": 4.4}, {"branch": 3, "at": "q = (1/3, 0, −1/5)", "equivalent_wavevectors": 2, "frequency_cm-1": 48, "speed_km_per_s": 6.2, "lifetime_ps": 22, "percent_of_heat": 3.4}, {"branch": 3, "at": "q = (1/3, 1/5, −1/5)", "equivalent_wavevectors": 4, "frequency_cm-1": 63, "speed_km_per_s": 6.2, "lifetime_ps": 12, "percent_of_heat": 2.9}, {"branch": 3, "at": "q = (0, 0, 1/5)", "equivalent_wavevectors": 2, "frequency_cm-1": 57, "speed_km_per_s": 6.2, "lifetime_ps": 16, "percent_of_heat": 2.9}, {"branch": 1, "at": "q = (1/3, 0, −1/5)", "equivalent_wavevectors": 2, "frequency_cm-1": 24, "speed_km_per_s": 3.2, "lifetime_ps": 70, "percent_of_heat": 2.8}, {"branch": 3, "at": "q = (0, 1/5, 1/5)", "equivalent_wavevectors": 4, "frequency_cm-1": 70, "speed_km_per_s": 6.1, "lifetime_ps": 10, "percent_of_heat": 2.8}, {"branch": 3, "at": "q = (1/3, 0, 0)", "equivalent_wavevectors": 2, "frequency_cm-1": 65, "speed_km_per_s": 6.0, "lifetime_ps": 18, "percent_of_heat": 2.7}, {"branch": 1, "at": "q = (1/3, 1/5, −1/5)", "equivalent_wavevectors": 4, "frequency_cm-1": 31, "speed_km_per_s": 3.1, "lifetime_ps": 43, "percent_of_heat": 2.7}], "heat_capacity_weighted_anharmonic_linewidth_percent_of_frequency": 3.1, "cubic_forces_at_classical_thermal_displacements_percent_of_harmonic": 21, "four_phonon_percent_of_heat_carrying_phonons_scattering": 4, "tunnelling_percent_of_conductivity": 16}, "ground_state": {"method": "r²SCAN", "program": "dft", "energy_above_hull_meV_per_atom": 1, "magnetic_order": "ferrimagnetic", "kind_of_order_is_decided_in_this_method": false}, "notes_on_the_results": {"notes": ["The direction of the lowest principal value lies along b.", "The conductivity would be 4% higher without four-phonon scattering, and unchanged in the relaxation-time approximation.", "Our own correction for the longest sound waves, which phono3py's mesh samples poorly, gives 17% of the conductivity.", "The grains' walls are taken to scatter every phonon. The conductivity in grains includes 0.81 W/(m K) of tunnelling, which was calculated again with the walls' scattering added to the modes' widths. The values by axis within one grain include tunnelling.", "Tunnelling isn't calculated again for the mean values without four-phonon scattering and with one isotope of each element, but is held at 0.80 W/(m K).", "By the fitted force constants, the lowest optical mode at Γ is 100 cm⁻¹, with 67% of its kinetic energy on Gd (64% on Gd2) and 27% on Y; and the lowest mode of the waves that double the cell, at q = (0, 0, 1/2), is 63 cm⁻¹, moving the atoms mostly along a, with 48% of its kinetic energy on Gd (32% on Gd2 and 16% on Gd1), 39% on Y and 13% on O. A mode can be low because its atoms are heavy, so these shares needn't show which atom is held most loosely.", "A separate calculation of its harmonic spectrum, by frozen waves, found no imaginary mode at its own wavevectors.", "The remaining notes are on the crystal's structure and ground state.", "The magnetic order is undecided, since the lowest states are too close to rank with confidence."]}, "run_times": {"this_property": ["Drawing of randomly displaced supercells: 11 s on 4 vCPUs (Intel Xeon).", "r²SCAN single point, 146 runs (spin-polarised): from 23 s (120 atoms, 2 k-points) to 2.8 min (200 atoms, 4 k-points) on 16 vCPUs, summing to 3.2 h.", "PBEsol single point, 2 runs (40 atoms, spin-polarised): 36 s (24 k-points) and 53 s (4×4×4 k-mesh) on 16 vCPUs (AMD EPYC).", "PBEsol relaxation (40 atoms, 24 k-points, spin-polarised, 6 steps): 59 s on 16 vCPUs (AMD EPYC).", "PBEsol single point with band energies, 3 runs (40 atoms, 4×4×4 k-mesh, spin-polarised): from 92 s (bands at 17 k-points) to 2.4 min (bands at 69 k-points) on 16 vCPUs (AMD EPYC), summing to 5.5 min.", "PBEsol DFPT permittivity and Born charges with their ground state (40 atoms, 24 k-points, further k-points of its own for the field's response, spin-polarised): 2.0 min on 16 vCPUs (AMD EPYC).", "phono3py and FourPhonon, phonon Boltzmann transport with three-phonon scattering and randomly sampled four-phonon processes, after a fit of force constants to given forces (40 atoms, 150 three-phonon q-points): 61 min on 16 vCPUs (Intel Xeon).", "Together these used 70 vCPU-hours."]}}